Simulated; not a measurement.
{"formula": "RbMnP3O9", "space_group": "Pnma", "property": "electric field gradients and quadrupole couplings", "method": {"name": "r²SCAN+U (U = 1.7 eV on Mn)", "program": "dft", "known_error": "In our tests on 74 crystals, none a known magnet or with a U, 83 quadrupole couplings lay typically 10% from the measured ones, but small ones can be far off, and in four salts with nearly degenerate d orbitals Fe's Mössbauer splittings were mostly 1.6 to 3 times too large."}, "notes": ["The gradients are for atoms at rest. Vzz is the tensor's principal value of largest size. A coupling is the size of eQVzz/h, for the isotope's tabulated quadrupole moment Q (Stone, IAEA, INDC(NDS)-0833, 2021). A site's number counts its element's sites in the structure's order.", "The gradients are those of the magnetic state, whose order, uneven filling of the orbitals or slight distortion can give a site a gradient or an asymmetry that the structure's symmetry forbids. Where it makes a site's atoms differ, the largest is given. An NQR line leaves out the hyperfine field of that order, which would split it.", "The remaining notes are on the crystal's structure and ground state.", "In our tests on oxides of divalent Mn or Ni, the gap in r²SCAN with a U was mostly too narrow, by up to 1.8 eV.", "r²SCAN+U can choose the wrong magnetic order, or give one to a crystal that really has none."], "caution": "Some of these results are doubtful; see the notes after them.", "values": {"sites": {"Rb": {"Vzz_1e21_V_per_m2": 3.58, "asymmetry": 0.83, "isotope": "87Rb", "quadrupole_coupling_size_MHz": 11.6, "highest_NQR_line_MHz": 6.41}, "Mn": {"Vzz_1e21_V_per_m2": -0.69, "asymmetry": 0.71, "Vzz_axis": "towards a neighbouring O", "isotope": "55Mn", "quadrupole_coupling_size_MHz": 5.52, "highest_NQR_line_MHz": 1.53}, "P1": {"Vzz_1e21_V_per_m2": -7.58, "asymmetry": 0.68}, "P2": {"Vzz_1e21_V_per_m2": -7.48, "asymmetry": 0.85}, "O1": {"Vzz_1e21_V_per_m2": 9.27, "asymmetry": 0.15, "isotope": "17O", "quadrupole_coupling_size_MHz": 5.74, "highest_NQR_line_MHz": 1.71}, "O2": {"Vzz_1e21_V_per_m2": 13.3, "asymmetry": 0.45, "isotope": "17O", "quadrupole_coupling_size_MHz": 8.24, "highest_NQR_line_MHz": 2.38}, "O3": {"Vzz_1e21_V_per_m2": 8.46, "asymmetry": 0.12, "isotope": "17O", "quadrupole_coupling_size_MHz": 5.24, "highest_NQR_line_MHz": 1.57}, "O4": {"Vzz_1e21_V_per_m2": 8.52, "asymmetry": 0.09, "isotope": "17O", "quadrupole_coupling_size_MHz": 5.28, "highest_NQR_line_MHz": 1.58}, "O5": {"Vzz_1e21_V_per_m2": 8.68, "asymmetry": 0.25, "isotope": "17O", "quadrupole_coupling_size_MHz": 5.37, "highest_NQR_line_MHz": 1.59}, "O6": {"Vzz_1e21_V_per_m2": 12.6, "asymmetry": 0.61, "isotope": "17O", "quadrupole_coupling_size_MHz": 7.81, "highest_NQR_line_MHz": 2.21}}}, "structure": {"cell": {"a": 9.477, "b": 7.371, "c": 12.204}, "sites": [["Rb", "4c", 0.0973, 0.25, 0.085], ["Mn", "4c", 0.4856, 0.25, 0.7161], ["P", "4c", 0.202, 0.25, 0.5446], ["P", "8d", 0.2464, 0.0472, 0.3488], ["O", "4c", 0.0974, 0.25, 0.6337], ["O", "4c", 0.2913, 0.25, 0.312], ["O", "4c", 0.3568, 0.25, 0.5672], ["O", "8d", 0.1199, 0.0531, 0.8698], ["O", "8d", 0.1427, 0.5224, 0.2682], ["O", "8d", 0.1673, 0.0817, 0.4636]], "relaxed_in": "r²SCAN+U (U = 1.7 eV on Mn)", "starting_structure": "a calculated one from the Materials Cloud three-dimensional crystals database, as copied in the data set Massive Atomic Diversity"}, "ground_state": {"method": "r²SCAN+U", "program": "dft", "energy_above_hull_meV_per_atom": 0, "magnetic_order": "antiferromagnetic", "kind_of_order_is_decided_in_this_method": false}, "notes_on_the_results": {"notes": ["By Löwdin's projections, Mn's d orbitals hold 5.18 electrons, and dxy + dx²−y² − (dxz + dyz)/2 − dz² is 0.00, with z along the axis of Vzz. These counts move charge from anions to cations, so they compare only between sites with like neighbours, and to about 0.03 electron. A positive imbalance makes Vzz more positive, but uneven p orbitals, which aren't counted, often outweigh it.", "Where the asymmetry is near 1, Vzz's sign and axis say little.", "The remaining notes are on the crystal's structure and ground state.", "The magnetic order is undecided, since the lowest states are too close to rank with confidence.", "The gap depends on the order: in r²SCAN+U and on the same k-points, another state, with a net moment of 2.5 μB per formula unit, has a gap that is 0.08 eV narrower."]}, "run_times": {"this_property": ["r²SCAN+U single point with electric field gradients (56 atoms, 54 k-points, spin-polarised): 2.6 min on 16 vCPUs (AMD EPYC).", "r²SCAN+U single point (56 atoms, 54 k-points, spin-polarised): 2.9 min on 16 vCPUs (AMD EPYC).", "Together these used 88 vCPU-minutes."]}}